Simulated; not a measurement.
{"formula": "YSe", "space_group": "Fm-3m", "property": "orbital make-up of the electronic states", "method": {"name": "r²SCAN, with Löwdin's projections of the states", "program": "our DFT code", "known_error": "In our tests on 61 crystals, our DFT code and VASP agreed within 0.05 eV on a centre and 1 point on a share nine times in ten, but another choice of orbitals often changes a share by 10 to 60% of itself, and typically moves a centre by 0.1 eV, or by 0.3 for an early metal's d and 0.7 for a metal's p."}, "notes": ["Our DFT code projects the states on free atoms' orbitals, made orthogonal by Löwdin's method, and our own script averages over energy, so counts and shares are approximate.", "A shell's centre is the mean energy of the middle 80% of its filled states, over all its element's atoms, and its marks are the means around their 10% and 90% points. Its count includes its share of the bonds, so a formally empty shell has one too.", "Energies are from the Fermi level, and states are counted down to −17 eV. A shell may have gaps between its marks, so its centre is a mean and needn't be a level. Weight in a distant band can pull a mark far out, and the centre too.", "Densities of states are of both spins, and are converged to about 5%, except beside narrow peaks and in dips. Those at the Fermi level are averaged over about 0.1 eV, so beside a steep edge they take in its tail.", "The rest of the states lies in shells that aren't named, such as most elements' outer s, or in no orbital, as between the atoms. Most metals' empty p shells aren't projected on, so their neighbours' counts and shares take in part of that weight.", "The d shell of Y is wide enough to take in part of the neighbours' states, so its weight in the filled states and at the Fermi level can be too high.", "These states are calculated without spin–orbit coupling, which would split Se 4p."], "structure": {"cell": {"a": 5.76}, "sites": [["Y", "4a", 0, 0, 0], ["Se", "4b", 0.5, 0.5, 0.5]], "relaxed_in": "r²SCAN", "starting_structure": "a measured one from the Crystallography Open Database"}, "values": {"filled_shells": {"Y 4d": {"electrons_per_atom": 2.2, "centre_eV": null, "lower_mark_eV": null, "upper_mark_eV": -0.3}, "Se 4p": {"electrons_per_atom": 4.6, "centre_eV": -5.33, "lower_mark_eV": -6.5, "upper_mark_eV": -4.4}}, "states_at_the_fermi_level_per_eV_per_atom": 0.5, "mean_states_per_eV_per_atom_in_ranges_from_the_fermi_level": {"−1.5 to 0 eV": 0.3, "−0.3 to 0 eV": 0.47, "0 to 0.3 eV": 0.52, "0 to 1.5 eV": 0.69}, "shares_at_the_fermi_level_percent": {"Y 4d": 83, "Se 4p": 8, "the rest": 9}, "states_at_the_fermi_level_per_eV_per_atom_of_its_element": {"Y 4d": 0.83, "Se 4p": 0.08}}, "ground_state": {"method": "r²SCAN", "program": "our DFT code", "energy_above_hull_meV_per_atom": 0, "magnetic_order": "none"}, "notes_on_the_results": {"notes": ["Part of Y 4d lies far down, among the s bands, which pull its lower mark down to −10.9 eV, and can pull its centre too, which comes out at −3.80 eV, so neither is given as a value.", "Within 1.5 eV of the Fermi level the density of states, per eV and atom and averaged over about 0.1 eV, is highest (0.95) at the upper end of that range. Within 1.5 eV of the Fermi level it is lowest (0.14) at the lower end of that range."]}, "run_times": {"this_property": ["Our DFT code, r²SCAN single point with density of states (2 atoms, 11×11×11 k-mesh, 20×20×20 k-mesh for the density of states): 5 s on 4 vCPUs (Intel Xeon)."]}}